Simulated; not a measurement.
{"formula": "MgF2", "space_group": "P4_2/mnm", "property": "the electronic and static permittivities, Born charges and optical vibrations at Γ", "method": {"name": "the dielectric response, starting from the crystal as relaxed in r²SCAN0", "program": "our DFT code", "run_in": "r²SCAN0", "as_run": ["Our DFT code calculated the response to a field and the vibrations at Γ by perturbation theory in r²SCAN0, for the relaxed crystal."], "by_quantity": ["birefringence: r²SCAN0, of the electrons alone, at long wavelengths; in size", "refractive index: r²SCAN0, of the electrons alone, at long wavelengths"], "in_general": "Perturbation theory gives the electronic permittivity and, except in most magnets, the Born charges. Where it can't take the ground state's functional, another stands in. Harmonic vibrations give the ions' part. Against measurements, r²SCAN's electronic permittivity was typically 5% off (HSE06's 2%), at worst 31% high or 66% low, and the top frequency 3%. Across 120 crystals, r²SCAN's static permittivity was typically 4% off below 20, and 21% above. Our DFT code gives the electrons' response and force constants. A repeat uses VASP. Our own scripts take slopes where runs give only forces or Berry phases, impose symmetry and sum rules, find the modes, and apply Gonze and Lee's formulas."}, "notes": ["Our DFT code calculated the response to a field and the vibrations at Γ by perturbation theory in r²SCAN0, for the relaxed crystal."], "structure": {"cell": {"a": 4.59, "c": 3.026}, "sites": [["Mg", "2a", 0, 0, 0], ["F", "4f", 0.303, 0.303, 0]], "relaxed_in": "r²SCAN0", "starting_structure": "a measured one from the Crystallography Open Database"}, "values": {"electronic_permittivity": 1.89, "static_permittivity": 5.0, "refractive_index": 1.375, "birefringence": 0.012, "lowest_optical_vibration_at_Γ_in_cm⁻¹": 88, "highest_vibration_at_Γ_without_the_longitudinal_shift_in_cm⁻¹": 530, "highest_vibration_at_Γ_with_the_longitudinal_shift_in_cm⁻¹": 639}, "notes_on_the_results": {"notes": ["Electronic permittivity ε∞, with the ions held: 1.88 in the plane of a and b and 1.91 along c, with a mean of 1.89. Well below the gap and above the vibrations, the mean gives a refractive index of 1.375, and the birefringence is 0.012, with the higher index for a field along c.", "Born charges in e, as means over directions: Mg +2.01, F −1.00 (principal values −1.19, −1.04 and −0.79).", "Static permittivity, with the ions free and the cell held: 5.21 in the plane of a and b and 4.47 along c, with a mean of 4.96. Of the 3.07 that the ions add to the mean, 1.35 comes from the vibration at 253 cm⁻¹ (kinetic energy 71% F and 29% Mg), 0.85 from that at 418 cm⁻¹ (61% Mg and 39% F) and 0.77 from that at 471 cm⁻¹ (65% F and 35% Mg). The polar vibrations' mean frequency, weighted by what each adds and taken over inverse squares, is 320 cm⁻¹.", "Optical vibrations at Γ, without the longitudinal shift, in cm⁻¹: 88, 212, 253* (×2), 305 (×2), 309, 418*, 423, 426* (×2), 441, 471* (×2), 530. Those marked * are infrared-active. The lowest one's kinetic energy is 100% F, and the highest one's 100% F. With the field that a long polar wave brings, the highest frequency in any direction is 639 cm⁻¹, and that vibration's kinetic energy is 61% Mg and 39% F."]}, "run_times": {"this_calculation": ["Our DFT code, r²SCAN0 DFPT Γ-point phonons with their ground state (6 atoms, 200 k-points): 96 s on 16 vCPUs (Intel Xeon).", "Our DFT code, r²SCAN0 single point (6 atoms, 48 k-points): 4 s on 16 vCPUs (Intel Xeon).", "Our DFT code, r²SCAN0 DFPT permittivity and Born charges with their ground state (6 atoms, 48 k-points): 20 s on 16 vCPUs (Intel Xeon).", "Together these used 32 vCPU-minutes."]}}